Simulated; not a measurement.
{"formula": "K2HgF5", "space_group": "C2/c", "property": "relaxed structure and formation energy", "method": {"name": "r²SCAN", "program": "dft", "known_error": "On oxides and halides in our tests, it missed measured formation enthalpies by 0.07 eV per atom and volumes by 1% on average. Its competing phases and elements may have used any of our builds. Put on one zero, their energies agreed within 0.13 meV per atom in nine of ten, but about one magnetic run in fifty ended in another state."}, "notes": ["A learned potential took the relaxation's first steps, and DFT finished it. No distortion of lower symmetry was looked for, except any that an order of spins or orbitals brings, so the crystal may be unstable against one.", "The values with spin–orbit coupling rest on a further run, with no atom moved and the spins started along c. All the others leave it out.", "The hull is built from a list of measured and predicted phases of these elements, in the same method. Most of those were relaxed by a learned potential and then loosely by DFT, which in a few left the potential's cell as it was.", "A label such as F1 counts that element's sites, in the structure's order.", "The formation energy is relative to bcc K, solid Hg and F₂ molecules.", "Its gap is called direct or indirect in the zone of the magnetic cell, which is twice as large as the crystal's primitive cell and folds its bands.", "r²SCAN can choose the wrong magnetic order, or give one to a crystal that really has none."], "caution": "Some of these results are doubtful; see the notes after them.", "values": {"formation_energy_eV_per_atom": -2.191, "energy_above_hull_meV_per_atom": 0, "cohesive_energy_eV_per_atom": 3.01, "band_gap_eV": 0.41, "gap_is_direct": true, "least_direct_gap_eV": 0.41, "density_g_per_cm3": 4.19, "volume_Å3_per_atom": 18.5, "magnetic_order": "antiferromagnetic", "kind_of_order_is_decided_in_this_method": true, "net_moment_μB_per_formula_unit": 0.0, "formation_energy_with_spin_orbit_eV_per_atom": -2.197, "band_gap_with_spin_orbit_eV": 0.42, "dimensions_of_bonding": 3, "is_polar": false, "nearest_neighbours_Å": {"Hg–F": 2.07, "K–F": 2.61}, "neighbours": {"K": "7 F at 2.61 to 2.87 Å", "Hg": "6 F (2 at 2.07, 2 at 2.12 and 2 at 2.37 Å)", "F1": "2 Hg at 2.37 Å (134° apart) and 2 K at 2.62 Å", "F2": "1 Hg at 2.12 Å and 3 K (1 at 2.61, 1 at 2.66 and 1 at 2.78 Å)", "F3": "1 Hg at 2.07 Å and 3 K (1 at 2.66, 1 at 2.77 and 1 at 2.87 Å)"}, "shortest_distances_of_other_pairs_Å": {"K–K": 3.82, "K–Hg": 3.84}, "lowest_mixture_of_other_formulas": [{"formula": "K3HgF6", "space_group": "P2_1/c", "share_of_atoms": 0.625, "formation_energy_eV_per_atom": -2.336, "structure_is_from": "Alexandria"}, {"formula": "KHgF4", "space_group": "I4/mcm", "share_of_atoms": 0.375, "formation_energy_eV_per_atom": -1.938, "structure_is_by_analogy": true}], "energy_above_that_mixture_meV_per_atom": -5}, "structure": {"cell": {"a": 12.239, "b": 5.912, "c": 8.721, "beta": 110.26}, "sites": [["K", "8f", 0.1663, 0.4607, 0.3338], ["Hg", "4a", 0, 0, 0], ["F", "4e", 0, 0.1577, 0.25], ["F", "8f", 0.13, 0.249, 0.5964], ["F", "8f", 0.1364, 0.2246, 0.034]], "relaxed_in": "r²SCAN", "before_relaxation": {"source": "a guess, made by putting other elements into another crystal's structure, and relaxing or resizing it with learned potentials", "space_group": "C2/c", "cell": {"a": 12.279, "b": 5.906, "c": 8.642, "beta": 110.23}, "sites": [["K", "8f", 0.1673, 0.467, 0.3334], ["Hg", "4a", 0, 0, 0], ["F", "4e", 0, 0.1259, 0.25], ["F", "8f", 0.1329, 0.2514, 0.589], ["F", "8f", 0.1384, 0.2302, 0.0446]]}}, "notes_on_the_results": {"notes": ["Through its 6 F, Hg shares corners with 2 Hg (Hg–F–Hg 134°). That count leaves out K.", "Learned potentials relaxed some other structures of this formula and put them higher, and DFT didn't calculate them, so one may still be lower.", "Spin–orbit coupling changes the gap by at most a third, and on average narrows the direct gaps by under a third of the least one, so the bands are taken not to be inverted by it. Its band edges weren't searched for again with spin–orbit coupling, so its gap with that may be too wide.", "In r²SCAN, a gap as narrow as this crystal's is often half the real one, or less."]}, "run_times": {"relaxation_and_ground_state": ["The learned potential PET-MAD, first guess at the structure, which DFT may not use (16 atoms): 28 s on 4 vCPUs (Intel Xeon).", "r²SCAN single point, 6 runs (16 atoms): from 6 s (48 k-points, light settings) to 21 s (48 k-points, spin-polarised, light settings) on 4 vCPUs, summing to 63 s.", "r²SCAN single point, 11 runs (spin-polarised): from 7 s (32 atoms, 24 k-points, light settings) to 49 s (32 atoms, 120 k-points) on 16 vCPUs, summing to 2.8 min.", "r²SCAN relaxation (16 atoms, 162 k-points, spin-polarised, 7 steps): 26 s on 16 vCPUs (AMD EPYC).", "r²SCAN single point with band energies, 3 runs (32 atoms, spin-polarised): from 12 s (24 k-points, bands at 14 k-points) to 61 s (120 k-points, bands at 129 k-points) on 16 vCPUs (AMD EPYC), summing to 1.8 min.", "r²SCAN+SOC single point with band energies (32 atoms, 24 k-points, bands at 14 k-points): 42 s on 16 vCPUs (AMD EPYC).", "Together these used 97 vCPU-minutes."]}}